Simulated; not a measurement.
{"formula": "Y5Ge4", "space_group": "Cmce", "property": "relaxed structure and formation energy", "method": {"name": "r²SCAN", "program": "dft", "known_error": "On alloys and other crystals with few anions or none in our tests, it missed measured formation enthalpies by 0.05 eV per atom and volumes by 1.5% on average. Its competing phases and elements may have used one too. Put on one zero, their energies agreed within 0.13 meV per atom in nine of ten, but about one magnetic run in fifty ended in another state."}, "notes": ["A learned potential took the relaxation's first steps, and DFT finished it. No distortion of lower symmetry was looked for, except any that an order of spins or orbitals brings, so the crystal may be unstable against one.", "The hull is built from a list of measured and predicted phases of these elements, in the same method. Most of those were relaxed by a learned potential and then loosely by DFT, which in a few left the potential's cell as it was.", "In our tests the cohesive energies of 22 transition metals missed by 0.4 eV per atom on average, and a compound carries its elements' errors in proportion.", "The states at the Fermi level are averaged over about 0.1 eV.", "A label such as Y1 counts that element's sites, in the structure's order.", "The formation energy is relative to hcp Y (ferromagnetic in r²SCAN, unlike the real metal; the moments lower it by about 40 meV per atom) and diamond Ge."], "caution": "Some of these results are doubtful; see the notes after them.", "values": {"formation_energy_eV_per_atom": -0.995, "energy_above_hull_meV_per_atom": 10, "cohesive_energy_eV_per_atom": 5.01, "band_gap_eV": 0.0, "states_at_fermi_level_per_eV_per_atom": 0.43, "unenhanced_sommerfeld_coefficient_mJ_per_K2_per_mol_of_atoms": 1.01, "density_g_per_cm3": 5.57, "volume_Å3_per_atom": 24.36, "magnetic_order": "none", "dimensions_of_bonding": 3, "is_polar": false, "nearest_neighbours_Å": {"Ge–Ge": 2.78, "Y–Ge": 2.97}, "neighbours": {"Y1": "6 Ge (2 at 2.99, 2 at 3.03 and 2 at 3.04 Å) and 8 Y (4 at 3.50 and 4 at 3.55 Å)", "Y2": "6 Ge at 2.97 to 3.09 Å and 4 Y at 3.50 to 3.68 Å", "Ge1": "7 Y (2 at 2.97, 3 at 2.99 and 2 at 3.04 Å)", "Ge2": "1 Ge at 2.78 Å and 8 Y at 3.02 to 3.09 Å"}, "lowest_mixture_of_other_formulas": [{"formula": "Y4Ge3", "space_group": "I-43d", "share_of_atoms": 0.778, "formation_energy_eV_per_atom": -1.013, "structure_is_by_analogy": true}, {"formula": "YGe", "space_group": "Cmcm", "share_of_atoms": 0.222, "formation_energy_eV_per_atom": -0.977, "structure_is_from": "the Materials Project"}], "energy_above_that_mixture_meV_per_atom": 10}, "measured": ["The calculation began from the structure of COD 4108504 (Misra and Miller, Journal of the American Chemical Society, 2008, doi:10.1021/ja802848r).", "Measured on Y5Ge4 (Pnma): volume 24.04 Å³/atom (298 K, diffraction)."], "structure": {"cell": {"a": 14.752, "b": 7.704, "c": 7.717}, "sites": [["Y", "4a", 0, 0, 0], ["Y", "16g", 0.139, 0.1712, 0.3335], ["Ge", "8d", 0.203, 0, 0], ["Ge", "8f", 0, 0.1269, 0.6278]], "relaxed_in": "r²SCAN", "before_relaxation": {"source": "a measured one from the Crystallography Open Database", "space_group": "Pnma", "cell": {"a": 7.637, "b": 14.695, "c": 7.711}, "sites": [["Y", "4c", 0.2145, 0.25, 0.0012], ["Y", "8d", 0.0308, 0.1007, 0.6758], ["Y", "8d", 0.1204, 0.6171, 0.8396], ["Ge", "4c", 0.0839, 0.25, 0.3837], ["Ge", "4c", 0.3353, 0.25, 0.6365], ["Ge", "8d", 0.2203, 0.0444, 0.0314]]}}, "notes_on_the_results": {"notes": ["The crystal's relaxation moved far from the starting structure.", "The crystal's relaxation began in space group Pnma with 36 atoms in the primitive cell, and ended within 0.03 Å of the higher symmetry of space group Cmce.", "Another structure of this formula, a measured one (COD 4108504) in space group Pnma, lies 1 meV per atom above the crystal, which counts as a tie, and has nearly the same volume.", "No lower state came from starting with parallel spins. The first, coarse run had moments, which died in the relaxation."]}, "run_times": {"relaxation_and_ground_state": ["The learned potential PET-MAD, first guess at the structure, which DFT may not use (36 atoms): 11 s on 4 vCPUs (Intel Xeon).", "r²SCAN single point, 7 runs: from 18 s (18 atoms, 90 k-points, light settings) to 87 s (36 atoms, 18 k-points, spin-polarised) on 4 vCPUs, summing to 5.9 min.", "r²SCAN single point, 6 runs (spin-polarised, light settings): from 16 s (18 atoms, 90 k-points) to 84 s (72 atoms, 24 k-points) on 16 vCPUs, summing to 4.9 min.", "r²SCAN single point (36 atoms, 48 k-points, spin-polarised, light settings): 4 s on one H100 GPU.", "r²SCAN relaxation, 2 runs (spin-polarised): 4 s (18 atoms, 90 k-points, 2 steps) and 11 s (36 atoms, 48 k-points, 10 steps) on one H100 GPU.", "r²SCAN relaxation, 2 runs (36 atoms): 36 s (100 k-points, 3 steps) and 5.6 min (48 k-points, spin-polarised, 9 steps) on 16 vCPUs.", "r²SCAN relaxation, 2 runs: 65 s (18 atoms, 90 k-points, spin-polarised, 2 steps) and 68 s (36 atoms, 48 k-points, 3 steps) on 4 vCPUs.", "r²SCAN single point with band energies (18 atoms, 5×5×5 k-mesh, bands at 122 k-points): 25 s on 16 vCPUs (Intel Xeon).", "Together these used 3.6 vCPU-hours and 18 s of an H100."]}}